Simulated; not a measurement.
{"series": "Wet etching by H₂O₂, as an oxidant, with 3 further water molecules: Si(SiH₃)–H, with H or OH on the centre", "what_changes": "the number of OH groups on the centre", "about": "These values are gathered from the members' own records, and the series may have further members that aren't given here. A pair of members is compared in the methods that have both. The methods disagree on it if two put it in opposite orders, each by more than any stated margin, and it's otherwise too close to tell if one is within that margin. Signs are counted likewise. A percentage is null where the mean size is within the margin. Agreement between methods doesn't show that they're right.", "quantities": [{"quantity": "the free-energy barrier at 25 °C, in kJ/mol, as the largest rise from the separate reactants, their complex or an intermediate", "methods_and_checks": ["Each cluster is a free molecule, whose name gives the bond that breaks after a dash, or as atoms 1 and 2 of its SMILES, and one step's rate isn't a film's etch rate. The functionals' values are def2-TZVPD single points by PySCF 2.15.1, in SMD water unless another continuum is named, on B3LYP-D4's structures, which a learned potential proposed, and with B3LYP-D4's vibrations. Any CCSD(T) is Psi4 1.11's DLPNO, with MP2's correction to the basis limit and ωB97M-V's solvation. The separate reactants are the cluster alone, and the etchant with its waters, each at 1 mol/L but for water, which is pure. Every method's barrier is along the path whose top is the lowest found by ωB97M-V, though it may start from a minimum beside that path, and every method's highest free energy is on that same path, which needn't be the lowest by the other methods. These calculations missed their check against measurements. ωB97M-V's barriers are 13 kJ/mol (17%) off on average for molecules in water, and order 49 of 53 clearly different pairs rightly, but its differences are about as far off as the measured ones are large. Against films' etch rates it's 27 kJ/mol (30%) off for Si, Ge and their compounds, and 44 (54%) too low for metals' oxides. It orders only 24 of 35 clear pairs of films rightly, and wrongly makes nitride faster than silica in dilute HF, and Ge slower than Si in H₂O₂.", "In our oxidations by peroxides, ωB97M-V is on average 14 kJ/mol (about 12% of the barrier) above CCSD(T) at 100 highest saddles whose O–O is over 1.7 Å, by up to 49, but on average level with it at 292 shorter ones. So a barrier with a long O–O is probably too high, and its choice between two mechanisms with unlike O–O lengths is unreliable.", "The products' complex is the lowest oxidised form that was found, which may lie further steps beyond the last saddle."], "members": [{"member": "SiH₂(SiH₃)–H", "note": "Oxidation in one step.", "ωB97M-V": 145.2, "PBE0-D3(BJ)": 132.1, "r²SCAN-D4": 103.8, "LC-ωPBE-D3(BJ)": 164.0, "CCSD(T)": 148.1, "ωB97M-V in C-PCM": 148.0}, {"member": "SiH(SiH₃)(OH)–H", "note": "Oxidation in several steps.", "ωB97M-V": 123.7, "PBE0-D3(BJ)": 102.1, "r²SCAN-D4": 68.6, "LC-ωPBE-D3(BJ)": 140.1, "CCSD(T)": 123.9, "ωB97M-V in C-PCM": 129.2}, {"member": "Si(SiH₃)(OH)₂–H", "note": "Oxidation in several steps.", "ωB97M-V": 122.9, "PBE0-D3(BJ)": 99.7, "r²SCAN-D4": 61.2, "LC-ωPBE-D3(BJ)": 140.8, "CCSD(T)": 121.4, "ωB97M-V in C-PCM": 124.3}], "agreement": {"margin": 4.0, "all methods": {"on_each_member's_sign": {"agree": 3, "disagree": 0}, "on_each_pair's_order": {"agree": 2, "disagree": 0, "too_close_to_tell": 1}}, "PBE0-D3(BJ) against ωB97M-V": {"on_each_member's_sign": {"agree": 3, "disagree": 0}, "on_each_pair's_order": {"agree": 2, "disagree": 0, "too_close_to_tell": 1}, "mean_difference": -19.3, "mean_absolute_difference_as_percent_of_the_mean_size": 14.8, "mean_absolute_difference_in_changes_between_members_as_percent_of_their_mean_size": 45.3}, "r²SCAN-D4 against ωB97M-V": {"on_each_member's_sign": {"agree": 3, "disagree": 0}, "on_each_pair's_order": {"agree": 2, "disagree": 0, "too_close_to_tell": 1}, "mean_difference": -52.7, "mean_absolute_difference_as_percent_of_the_mean_size": 40.4, "mean_absolute_difference_in_changes_between_members_as_percent_of_their_mean_size": 91.0}, "LC-ωPBE-D3(BJ) against ωB97M-V": {"on_each_member's_sign": {"agree": 3, "disagree": 0}, "on_each_pair's_order": {"agree": 2, "disagree": 0, "too_close_to_tell": 1}, "mean_difference": 17.7, "mean_absolute_difference_as_percent_of_the_mean_size": 13.6, "mean_absolute_difference_in_changes_between_members_as_percent_of_their_mean_size": 10.8}, "CCSD(T) against ωB97M-V": {"on_each_member's_sign": {"agree": 3, "disagree": 0}, "on_each_pair's_order": {"agree": 2, "disagree": 0, "too_close_to_tell": 1}, "mean_difference": 0.533, "mean_absolute_difference_as_percent_of_the_mean_size": 1.2, "mean_absolute_difference_in_changes_between_members_as_percent_of_their_mean_size": 19.7}, "ωB97M-V in C-PCM against ωB97M-V": {"on_each_member's_sign": {"agree": 3, "disagree": 0}, "on_each_pair's_order": {"agree": 2, "disagree": 0, "too_close_to_tell": 1}, "mean_difference": 3.23, "mean_absolute_difference_as_percent_of_the_mean_size": 2.5, "mean_absolute_difference_in_changes_between_members_as_percent_of_their_mean_size": 18.4}}}, {"quantity": "the path's highest free energy above the separate reactants at 25 °C, in kJ/mol", "methods_and_checks": ["Each cluster is a free molecule, whose name gives the bond that breaks after a dash, or as atoms 1 and 2 of its SMILES, and one step's rate isn't a film's etch rate. The functionals' values are def2-TZVPD single points by PySCF 2.15.1, in SMD water unless another continuum is named, on B3LYP-D4's structures, which a learned potential proposed, and with B3LYP-D4's vibrations. Any CCSD(T) is Psi4 1.11's DLPNO, with MP2's correction to the basis limit and ωB97M-V's solvation. The separate reactants are the cluster alone, and the etchant with its waters, each at 1 mol/L but for water, which is pure. Every method's barrier is along the path whose top is the lowest found by ωB97M-V, though it may start from a minimum beside that path, and every method's highest free energy is on that same path, which needn't be the lowest by the other methods. These calculations missed their check against measurements. ωB97M-V's barriers are 13 kJ/mol (17%) off on average for molecules in water, and order 49 of 53 clearly different pairs rightly, but its differences are about as far off as the measured ones are large. Against films' etch rates it's 27 kJ/mol (30%) off for Si, Ge and their compounds, and 44 (54%) too low for metals' oxides. It orders only 24 of 35 clear pairs of films rightly, and wrongly makes nitride faster than silica in dilute HF, and Ge slower than Si in H₂O₂.", "In our oxidations by peroxides, ωB97M-V is on average 14 kJ/mol (about 12% of the barrier) above CCSD(T) at 100 highest saddles whose O–O is over 1.7 Å, by up to 49, but on average level with it at 292 shorter ones. So a barrier with a long O–O is probably too high, and its choice between two mechanisms with unlike O–O lengths is unreliable.", "The products' complex is the lowest oxidised form that was found, which may lie further steps beyond the last saddle."], "members": [{"member": "SiH₂(SiH₃)–H", "ωB97M-V": 145.2, "PBE0-D3(BJ)": 132.1, "r²SCAN-D4": 103.8, "LC-ωPBE-D3(BJ)": 164.0, "CCSD(T)": 148.1, "ωB97M-V in C-PCM": 148.0}, {"member": "SiH(SiH₃)(OH)–H", "ωB97M-V": 123.7, "PBE0-D3(BJ)": 102.1, "r²SCAN-D4": 68.6, "LC-ωPBE-D3(BJ)": 140.1, "CCSD(T)": 123.9, "ωB97M-V in C-PCM": 129.2}, {"member": "Si(SiH₃)(OH)₂–H", "ωB97M-V": 122.9, "PBE0-D3(BJ)": 99.7, "r²SCAN-D4": 61.2, "LC-ωPBE-D3(BJ)": 140.8, "CCSD(T)": 121.4, "ωB97M-V in C-PCM": 124.3}], "agreement": {"margin": 4.0, "all methods": {"on_each_member's_sign": {"agree": 3, "disagree": 0}, "on_each_pair's_order": {"agree": 2, "disagree": 0, "too_close_to_tell": 1}}, "PBE0-D3(BJ) against ωB97M-V": {"on_each_member's_sign": {"agree": 3, "disagree": 0}, "on_each_pair's_order": {"agree": 2, "disagree": 0, "too_close_to_tell": 1}, "mean_difference": -19.3, "mean_absolute_difference_as_percent_of_the_mean_size": 14.8, "mean_absolute_difference_in_changes_between_members_as_percent_of_their_mean_size": 45.3}, "r²SCAN-D4 against ωB97M-V": {"on_each_member's_sign": {"agree": 3, "disagree": 0}, "on_each_pair's_order": {"agree": 2, "disagree": 0, "too_close_to_tell": 1}, "mean_difference": -52.7, "mean_absolute_difference_as_percent_of_the_mean_size": 40.4, "mean_absolute_difference_in_changes_between_members_as_percent_of_their_mean_size": 91.0}, "LC-ωPBE-D3(BJ) against ωB97M-V": {"on_each_member's_sign": {"agree": 3, "disagree": 0}, "on_each_pair's_order": {"agree": 2, "disagree": 0, "too_close_to_tell": 1}, "mean_difference": 17.7, "mean_absolute_difference_as_percent_of_the_mean_size": 13.6, "mean_absolute_difference_in_changes_between_members_as_percent_of_their_mean_size": 10.8}, "CCSD(T) against ωB97M-V": {"on_each_member's_sign": {"agree": 3, "disagree": 0}, "on_each_pair's_order": {"agree": 2, "disagree": 0, "too_close_to_tell": 1}, "mean_difference": 0.533, "mean_absolute_difference_as_percent_of_the_mean_size": 1.2, "mean_absolute_difference_in_changes_between_members_as_percent_of_their_mean_size": 19.7}, "ωB97M-V in C-PCM against ωB97M-V": {"on_each_member's_sign": {"agree": 3, "disagree": 0}, "on_each_pair's_order": {"agree": 2, "disagree": 0, "too_close_to_tell": 1}, "mean_difference": 3.23, "mean_absolute_difference_as_percent_of_the_mean_size": 2.5, "mean_absolute_difference_in_changes_between_members_as_percent_of_their_mean_size": 18.4}}}, {"quantity": "the free energy of the whole reaction with the neutral reagent, between separate molecules with no explicit water at 25 °C, in kJ/mol", "methods_and_checks": ["Each cluster is a free molecule, whose name gives the bond that breaks after a dash, or as atoms 1 and 2 of its SMILES, and one step's rate isn't a film's etch rate. The functionals' values are def2-TZVPD single points by PySCF 2.15.1, in SMD water unless another continuum is named, on B3LYP-D4's structures, which a learned potential proposed, and with B3LYP-D4's vibrations. Any CCSD(T) is Psi4 1.11's DLPNO, with MP2's correction to the basis limit and ωB97M-V's solvation. The separate reactants are the cluster alone, and the etchant with its waters, each at 1 mol/L but for water, which is pure.", "Against eight measured equilibria, ωB97M-V's net reactions are 28 kJ/mol (109%) too favourable for the four in which HF replaces a borate's OH, and 6 (47%) off on average for the rest."], "members": [{"member": "SiH₂(SiH₃)–H", "ωB97M-V": -406.1, "PBE0-D3(BJ)": -399.2, "r²SCAN-D4": -401.0, "LC-ωPBE-D3(BJ)": -406.6, "CCSD(T)": -417.8, "ωB97M-V in C-PCM": -403.6}, {"member": "SiH(SiH₃)(OH)–H", "ωB97M-V": -435.9, "PBE0-D3(BJ)": -428.8, "r²SCAN-D4": -431.9, "LC-ωPBE-D3(BJ)": -436.2, "CCSD(T)": -447.4, "ωB97M-V in C-PCM": -433.5}, {"member": "Si(SiH₃)(OH)₂–H", "ωB97M-V": -448.6, "PBE0-D3(BJ)": -442.6, "r²SCAN-D4": -447.5, "LC-ωPBE-D3(BJ)": -448.8, "CCSD(T)": -459.9, "ωB97M-V in C-PCM": -446.1}], "agreement": {"margin": 4.0, "all methods": {"on_each_member's_sign": {"agree": 3, "disagree": 0}, "on_each_pair's_order": {"agree": 3, "disagree": 0}}, "PBE0-D3(BJ) against ωB97M-V": {"on_each_member's_sign": {"agree": 3, "disagree": 0}, "on_each_pair's_order": {"agree": 3, "disagree": 0}, "mean_difference": 6.67, "mean_absolute_difference_as_percent_of_the_mean_size": 1.5, "mean_absolute_difference_in_changes_between_members_as_percent_of_their_mean_size": 2.6}, "r²SCAN-D4 against ωB97M-V": {"on_each_member's_sign": {"agree": 3, "disagree": 0}, "on_each_pair's_order": {"agree": 3, "disagree": 0}, "mean_difference": 3.4, "mean_absolute_difference_as_percent_of_the_mean_size": 0.8, "mean_absolute_difference_in_changes_between_members_as_percent_of_their_mean_size": 9.4}, "LC-ωPBE-D3(BJ) against ωB97M-V": {"on_each_member's_sign": {"agree": 3, "disagree": 0}, "on_each_pair's_order": {"agree": 3, "disagree": 0}, "mean_difference": -0.333, "mean_absolute_difference_as_percent_of_the_mean_size": 0.1, "mean_absolute_difference_in_changes_between_members_as_percent_of_their_mean_size": 0.7}, "CCSD(T) against ωB97M-V": {"on_each_member's_sign": {"agree": 3, "disagree": 0}, "on_each_pair's_order": {"agree": 3, "disagree": 0}, "mean_difference": -11.5, "mean_absolute_difference_as_percent_of_the_mean_size": 2.7, "mean_absolute_difference_in_changes_between_members_as_percent_of_their_mean_size": 0.9}, "ωB97M-V in C-PCM against ωB97M-V": {"on_each_member's_sign": {"agree": 3, "disagree": 0}, "on_each_pair's_order": {"agree": 3, "disagree": 0}, "mean_difference": 2.47, "mean_absolute_difference_as_percent_of_the_mean_size": 0.6, "mean_absolute_difference_in_changes_between_members_as_percent_of_their_mean_size": 0.2}}}]}